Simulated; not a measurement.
{"series": "Guests put into the same voids of amorphous Ru₇₀Ta₃₀, in which only the guest changes", "guest": "Bi", "host": "amorphous Ru₇₀Ta₃₀", "what": "One extra Bi atom, put in turn into each cell's roomiest void and the roomiest that lies 4.5 Å or more from that, and the lowest way that was found out of the place in which it comes to rest. That can be the site of a host atom, which it has pushed away. These are single hops, often uphill or with neighbours moving too, and not a path across the film.", "method": "Plane-wave PAW DFT in our DFT code, in neutral cells at the host's own lattice, with a Gaussian smearing of 0.1 eV and no vibrational terms. r²SCAN relaxed the atoms to about 0.025 eV/Å, and ran climbing-image elastic bands to 0.06, at the one k-point (¼, ¼, ¼) and without the program's default test that a top has only one unstable direction. Its energies are single points with a search for lower electronic states, on a shifted 2×2×2 mesh, with a smooth cutoff centred on 510 eV, and are extrapolated to no smearing. PBEsol and RPBE have the same structures, scaled to the host's volume in that functional, with no relaxation or search of their own, so a very low barrier can come out negative. They start from r²SCAN's state, or for a foreign guest from V to Ni afresh, with a moment on it.", "search": "The learned potential PET-MAD-S 1.6 let the guest fall, up to six times, to any lower state that it found within 2 Å or behind a barrier under 0.3 eV. It then pulled it in up to 16 directions until it rested in a well 2 Å or more away, and relaxed up to six of those paths. r²SCAN ran up to four of the lowest. From r²SCAN's start, another learned potential then made bands to up to 32 points around the guest, and r²SCAN ran up to three of the lowest. Where r²SCAN met a lower start, both searches proposed again from there, for up to six rounds in all. r²SCAN's lowest band from the last start that moves the guest 1.8 Å or more is given, with any that ends in a well preferred. In 1 of the voids a like guest's result pointed to a much lower path or site, so its path, or its whole structure with this guest in its place, was tried too, with more rounds from any lower start. ", "definitions": "The solution energy is the cell's with the guest, less the host's and that of an atom of the guest's element. Where the host relaxed to a lower state once the guest was taken out, that state is the reference (host_settled_by_eV). The barrier is the path's top over its start, and the top over the element is the sum of those two. Any settling of the glass along the path counts in its top and end. An element's reference is its crystal, relaxed in each functional: rhombohedral Bi. A rate is (kT/h) exp(−barrier/kT), with that prefactor assumed, for a guest that is already at the start. It ignores the hop back, and so is no rate of diffusion. Neighbours lie within 0.45 Å of the sum of the two covalent radii. Charges and volumes are Bader's, and are null where the program warned of unstable basins at or beside the guest, and for Be, whose charges proved erratic. Moments are Hirshfeld's, and in a host that is otherwise no magnet a small one on the cell alone may be an artefact. atoms_near lists those within 3.6 Å of the guest, by their x, y and z from it in Å. band is at the one k-point, and gives each image's distance of the guest from its start in Å, and its energy in eV. Of the other bands, an unfinished one was usually stopped as too high, so its top is no saddle, and one to no well ends under 0.05 eV below its top. band's_warnings are the program's own codes. estimated_change_at_a_relaxed_volume_eV comes from the pressures and the bulk modulus, and isn't included in any value.", "lab_check": "This missed its check. In 16 scored cases in glasses of metals alone, the main method's mean barrier was on average 48% from the measured activation energy of diffusion (Hahn et al., 1987; Dörner and Mehrer, 1991; Sharma et al., 1994; Faupel et al., 2003; Rigoni et al., 2024), and too low in all, where our mark was 20%. So these single hops' barriers and rates shouldn't be taken for those of long-range diffusion. Changes between guests in one glass were off by a mean of 0.18 eV, or 65% of their measured size, and 8 of the 8 over 0.3 eV had the right sign. Ag's mean barrier in CuZr was 32% over a doubtful measurement that we had set aside beforehand. No solution energy was checked.", "known_errors": "Sites differ, so in nitrides and carbides a case's mean solution energy has a standard error of about 0.24 eV (34% of its typical size), and its mean barrier one of 0.23 eV (18%). In other hosts those are 0.16 eV (26%) and 0.18 eV (16%). A missed path leaves a barrier too high, and a missed site leaves a solution energy too high and usually its barrier too low. A settling of the glass that no run exposed counts as binding, and leaves a solution energy too low. The later rounds of the search lowered the first round's top by over 0.1 eV in 161 of 791 voids. In 5% of hops the motion across the top is chiefly the host's, so the barrier of the guest's own step may differ. In 15 cases, a search twice as hard from another seed moved 90 solution energies by a mean of 0.24 eV (31% of their mean size): 22 down and 14 up by over 0.1 eV, and at worst by 2.0. It moved 88 barriers by a mean of 0.29 eV (22% of their mean size): 22 down and 24 up by over 0.1 eV, and at worst by 2.5. It moved those 15 cases' mean barriers by a mean of 0.16 eV (12% of their mean size). Going from the one k-point to the mesh moved 1309 barriers of voids and vacancies by a mean of 0.05 eV (5% of their mean size), and a 3×3×3 mesh then moved 16 voids' barriers by a mean of 0.02 eV (1% of their mean size). VASP's r²SCAN, on the same structures, differed from 23 barriers by a mean of 0.005 eV (0.5% of their mean size). The test of a top's order left 13 voids' barriers unchanged, 12 of them in metallic glasses. Three more, in trial cells of nitrides, gave no comparison, as the repeat found a lower start. No larger cell was tried.", "the_host": {"cells": "3 periodic cells with no surface, chosen from four or five for a low energy and no strong Bragg peak, though so small a cell can be partly ordered or demixed. Learned potentials quenched them from the melt (NEP89, under 1 GPa, at about 100 K/ps; PET-MAD-S 1.6 at about 60 K/ps). The learned PET-MAD-S 1.6 annealed each briefly and kept whichever of 460 or more local disturbances, swaps of unlike atoms among them, lowered it, and r²SCAN relaxed it to about zero stress. Such a glass can still settle further, and a deposited film can be more porous, less pure or crystalline.", "atoms_in_a_cell": {"Ru": 70, "Ta": 30}, "in_r²SCAN_without_spin": {"density_g_cm3": 13.65, "one_cell's_rough_bulk_modulus_GPa": 280, "states_at_the_Fermi_level_per_eV_and_atom": 0.82, "mean_Bader_charges_e": {"Ru": -0.55, "Ta": 1.28}}}, "over_the_voids": {"solution_energy_eV": {"count": 6, "mean": {"r²SCAN": 1.78, "PBEsol": 1.58, "RPBE": 1.76}, "r²SCAN's_range": [0.78, 2.94], "r²SCAN's_standard_error": 0.32, "methods'_agreement_beyond_0.05_eV": {"on_each_member's_sign": {"agree": 6, "disagree": 0}, "on_each_pair's_order": {"agree": 15, "disagree": 0}}}, "barrier_eV": {"count": 6, "mean": {"r²SCAN": 1.47, "PBEsol": 1.5, "RPBE": 1.37}, "r²SCAN's_range": [0.46, 2.92], "r²SCAN's_standard_error": 0.34, "methods'_agreement_beyond_0.05_eV": {"on_each_member's_sign": {"agree": 6, "disagree": 0}, "on_each_pair's_order": {"agree": 15, "disagree": 0}}}, "top_over_the_element_eV": {"count": 6, "mean": {"r²SCAN": 3.25, "PBEsol": 3.08, "RPBE": 3.13}, "r²SCAN's_range": [2.57, 4.07], "r²SCAN's_standard_error": 0.2, "methods'_agreement_beyond_0.05_eV": {"on_each_member's_sign": {"agree": 6, "disagree": 0}, "on_each_pair's_order": {"agree": 15, "disagree": 0}}}}, "voids": [{"cell": 1, "took_the_site_of_a_host_atom": "Ru", "solution_energy_eV": {"r²SCAN": 2.94, "PBEsol": 2.81, "RPBE": 2.91}, "barrier_eV": {"r²SCAN": 0.46, "PBEsol": 0.48, "RPBE": 0.39}, "top_over_the_element_eV": {"r²SCAN": 3.4, "PBEsol": 3.29, "RPBE": 3.3}, "end_over_start_eV": {"r²SCAN": -0.37, "PBEsol": -0.34, "RPBE": -0.38}, "log10_of_the_hop's_rate_per_s": {"100 °C": {"r²SCAN": 6.7, "PBEsol": 6.4, "RPBE": 7.6, "spread": 1.2}, "400 °C": {"r²SCAN": 9.7, "PBEsol": 9.6, "RPBE": 10.2, "spread": 0.6}}, "in_r²SCAN": {"start's_distance_from_the_void_Å": 1.2, "at_the_start": {"neighbours": {"Ru": {"count": 6, "shortest_Å": 2.61, "mean_Å": 2.71}, "Ta": {"count": 4, "shortest_Å": 2.78, "mean_Å": 3.04}}, "charge_e": -0.1, "volume_Å³": 19.4, "moment_μB": 0.0, "atoms_near": "Ru -0.99 -0.78 2.28; Ru 2.62 -0.25 -0.07; Ru -1.27 1.13 -2.01; Ru -0.08 -1.48 -2.18; Ru 1.25 2.22 -0.89; Ta 0.27 1.94 1.98; Ta -2.51 -1.07 -0.84; Ta 0.47 -2.96 0.46; Ru 1.86 -0.55 2.36; Ru 1.89 0.50 -2.84; Ta -2.97 1.83 0.28; Ru 2.42 -2.11 -1.60"}, "host_atoms_displaced_over_1_Å_at_the_start": {"Ru": 1}, "rise_in_the_cell's_pressure_on_insertion_GPa": 4.39, "estimated_change_at_a_relaxed_volume_eV": {"solution_energy": -0.33, "barrier": -0.02}, "at_the_top": {"neighbours": {"Ru": {"count": 7, "shortest_Å": 2.66, "mean_Å": 2.81}, "Ta": {"count": 4, "shortest_Å": 2.82, "mean_Å": 2.88}}, "charge_e": -0.17, "volume_Å³": 19.5, "moment_μB": 0.0, "atoms_near": "Ru 2.59 -0.03 0.60; Ru -0.87 -0.96 2.33; Ru 1.74 0.88 -1.87; Ru -1.50 1.97 1.22; Ta 0.84 2.69 0.13; Ta -2.75 -0.44 0.47; Ru -1.28 -2.52 -0.39; Ta 1.18 -2.10 -1.63; Ru 0.81 -2.57 1.21; Ta -1.68 -0.16 -2.43; Ru 0.79 1.34 2.67"}, "moving_most_across_the_top": "Ru, 2.7 Å from the guest", "at_the_end": {"neighbours": {"Ru": {"count": 7, "shortest_Å": 2.67, "mean_Å": 2.79}, "Ta": {"count": 5, "shortest_Å": 2.83, "mean_Å": 3.05}}, "charge_e": -0.15, "volume_Å³": 19.6, "moment_μB": 0.0}, "jump_Å": 2.2, "neighbours_left_behind": 4, "other_atoms_that_moved_over_1_Å": ["Ru 2.4", "Ru 1.8", "Ta 1.5", "Ru 1.2"], "band": [[0.0, 0.0], [0.2, 0.13], [0.6, 0.07], [0.8, 0.11], [1.0, 0.21], [1.1, 0.28], [1.3, 0.49], [1.5, 0.53], [1.9], [2.1, 0.28], [2.2, -0.09]], "band's_warnings": ["neb_end_point"], "other_bands'_tops_eV": ["1.27 (unfinished)", "1.37 (unfinished)", "1.60 (unfinished)", "2.06 (unfinished)"], "moved_with_spin": false, "rise_in_the_cell's_pressure_from_start_to_top_GPa": 0.11}}, {"cell": 1, "took_the_site_of_a_host_atom": "Ru", "solution_energy_eV": {"r²SCAN": 2.3, "PBEsol": 2.2, "RPBE": 2.28}, "barrier_eV": {"r²SCAN": 0.97, "PBEsol": 0.97, "RPBE": 0.88}, "top_over_the_element_eV": {"r²SCAN": 3.27, "PBEsol": 3.17, "RPBE": 3.16}, "end_over_start_eV": {"r²SCAN": 0.87, "PBEsol": 0.85, "RPBE": 0.8}, "log10_of_the_hop's_rate_per_s": {"100 °C": {"r²SCAN": -0.2, "PBEsol": -0.2, "RPBE": 1.0, "spread": 1.2}, "400 °C": {"r²SCAN": 5.9, "PBEsol": 5.9, "RPBE": 6.6, "spread": 0.7}}, "in_r²SCAN": {"start's_distance_from_the_void_Å": 2.0, "at_the_start": {"neighbours": {"Ru": {"count": 9, "shortest_Å": 2.71, "mean_Å": 2.94}, "Ta": {"count": 4, "shortest_Å": 2.78, "mean_Å": 2.99}}, "charge_e": -0.08, "volume_Å³": 19.9, "moment_μB": 0.0, "atoms_near": "Ru 0.84 1.29 2.23; Ru -1.90 -1.91 0.56; Ru -1.65 1.88 1.19; Ru 1.14 -1.38 2.13; Ta -0.56 -1.93 -1.92; Ru -0.54 1.17 -2.49; Ta 0.66 2.85 -0.20; Ru -2.85 0.20 -0.79; Ta 2.92 0.45 0.81; Ru -1.14 -0.52 2.89; Ta 2.08 0.69 -2.31; Ru 2.10 -1.87 -1.63; Ru 0.84 -3.18 0.24"}, "host_atoms_displaced_over_1_Å_at_the_start": {"Ru": 2, "Ta": 1}, "rise_in_the_cell's_pressure_on_insertion_GPa": 4.38, "estimated_change_at_a_relaxed_volume_eV": {"solution_energy": -0.33, "barrier": -0.11}, "at_the_top": {"neighbours": {"Ru": {"count": 7, "shortest_Å": 2.66, "mean_Å": 2.91}, "Ta": {"count": 5, "shortest_Å": 2.89, "mean_Å": 3.11}}, "charge_e": -0.02, "volume_Å³": 20.5, "moment_μB": 0.0, "atoms_near": "Ru 2.13 0.24 1.56; Ru -1.70 -1.08 -1.77; Ru -1.02 2.02 1.58; Ru -0.65 -2.79 0.03; Ta 1.89 1.94 -1.00; Ta -2.68 -0.25 1.20; Ru 0.22 -1.74 2.37; Ta 0.87 -2.14 -1.94; Ru 0.70 0.30 -3.03; Ta -1.23 1.78 -2.45; Ru 2.22 -2.32 0.85; Ru -0.30 3.32 -0.68; Ta 0.32 0.73 3.36; Ru -2.83 2.10 -0.37"}, "moving_most_across_the_top": "Ru, 5.5 Å from the guest", "at_the_end": {"neighbours": {"Ru": {"count": 9, "shortest_Å": 2.62, "mean_Å": 3.03}, "Ta": {"count": 5, "shortest_Å": 2.85, "mean_Å": 3.02}}, "charge_e": -0.06, "volume_Å³": 20.1, "moment_μB": 0.0}, "jump_Å": 2.21, "neighbours_left_behind": 5, "other_atoms_that_moved_over_1_Å": ["Ru 2.0", "Ta 1.8", "Ta 1.5", "Ru 1.3", "Ta 1.1"], "band": [[0.0, 0.0], [0.1, 0.13], [0.3, 0.54], [0.7, 0.83], [1.1, 0.81], [1.3, 0.55], [1.5, 0.68], [1.7], [1.8, 0.83], [2.0, 0.77], [2.2, 0.75]], "other_bands'_tops_eV": ["2.09", "2.24 (unfinished)", "3.07 (unfinished)", "3.50 (unfinished)", "4.34 (unfinished)"], "moved_with_spin": false, "rise_in_the_cell's_pressure_from_start_to_top_GPa": 0.66}}, {"cell": 2, "solution_energy_eV": {"r²SCAN": 1.89, "PBEsol": 1.62, "RPBE": 1.86}, "barrier_eV": {"r²SCAN": 1.31, "PBEsol": 1.26, "RPBE": 1.18}, "top_over_the_element_eV": {"r²SCAN": 3.2, "PBEsol": 2.87, "RPBE": 3.04}, "end_over_start_eV": {"r²SCAN": 0.73, "PBEsol": 0.82, "RPBE": 0.75}, "log10_of_the_hop's_rate_per_s": {"100 °C": {"r²SCAN": -4.8, "PBEsol": -4.1, "RPBE": -3.0, "spread": 1.8}, "400 °C": {"r²SCAN": 3.4, "PBEsol": 3.7, "RPBE": 4.3, "spread": 0.9}}, "in_r²SCAN": {"start's_distance_from_the_void_Å": 0.7, "at_the_start": {"neighbours": {"Ru": {"count": 6, "shortest_Å": 2.58, "mean_Å": 2.83}, "Ta": {"count": 5, "shortest_Å": 2.73, "mean_Å": 2.9}}, "charge_e": -0.25, "volume_Å³": 19.5, "moment_μB": 0.0, "atoms_near": "Ru -1.71 0.48 -1.86; Ru -2.48 0.41 0.92; Ru 0.46 2.66 0.07; Ta 2.08 -0.03 1.76; Ru 0.73 -1.48 -2.24; Ta 2.25 1.22 -1.27; Ta -1.32 -2.40 -0.89; Ru 0.92 -2.71 0.36; Ta -0.83 -1.75 2.15; Ta -0.54 1.94 2.39; Ru 2.96 -1.39 -0.64; Ru -2.14 2.89 -0.13"}, "host_atoms_displaced_over_1_Å_at_the_start": {"Ru": 1}, "rise_in_the_cell's_pressure_on_insertion_GPa": 4.14, "estimated_change_at_a_relaxed_volume_eV": {"solution_energy": -0.3, "barrier": -0.1}, "at_the_top": {"neighbours": {"Ru": {"count": 5, "shortest_Å": 2.59, "mean_Å": 2.73}, "Ta": {"count": 5, "shortest_Å": 2.87, "mean_Å": 3.1}}, "charge_e": 0.03, "volume_Å³": 20.4, "moment_μB": 0.0}, "moving_most_across_the_top": "the guest", "at_the_end": {"neighbours": {"Ru": {"count": 6, "shortest_Å": 2.63, "mean_Å": 2.79}, "Ta": {"count": 5, "shortest_Å": 2.89, "mean_Å": 2.96}}, "charge_e": -0.04, "volume_Å³": 19.5, "moment_μB": 0.0}, "jump_Å": 2.37, "neighbours_left_behind": 5, "other_atoms_that_moved_over_1_Å": ["Ta 2.2", "Ru 1.7"], "band": [[0.0, 0.0], [0.0, -0.04], [0.3, 0.22], [0.5, 0.43], [0.7, 0.79], [0.7, 1.21], [0.8, 1.11], [1.5, 1.4], [2.0, 1.21], [2.2, 0.98], [2.4, 0.79]], "band's_warnings": ["neb_end_point"], "other_bands'_tops_eV": ["1.93", "2.21 (unfinished)", "2.23 (unfinished)", "2.94 (unfinished)", "3.20 (unfinished)"], "moved_with_spin": false, "rise_in_the_cell's_pressure_from_start_to_top_GPa": 0.66}}, {"cell": 2, "took_the_site_of_a_host_atom": "Ru", "solution_energy_eV": {"r²SCAN": 1.15, "PBEsol": 1.0, "RPBE": 1.17}, "barrier_eV": {"r²SCAN": 2.92, "PBEsol": 2.93, "RPBE": 2.73}, "top_over_the_element_eV": {"r²SCAN": 4.07, "PBEsol": 3.93, "RPBE": 3.91}, "end_over_start_eV": {"r²SCAN": 2.52, "PBEsol": 2.58, "RPBE": 2.39}, "log10_of_the_hop's_rate_per_s": {"100 °C": {"r²SCAN": -26.5, "PBEsol": -26.7, "RPBE": -24.0, "spread": 2.7}, "400 °C": {"r²SCAN": -8.7, "PBEsol": -8.8, "RPBE": -7.3, "spread": 1.5}}, "in_r²SCAN": {"start's_distance_from_the_void_Å": 1.6, "at_the_start": {"neighbours": {"Ru": {"count": 9, "shortest_Å": 2.65, "mean_Å": 2.86}, "Ta": {"count": 3, "shortest_Å": 2.93, "mean_Å": 3.11}}, "charge_e": 0.18, "volume_Å³": 19.1, "moment_μB": 0.0}, "host_atoms_displaced_over_1_Å_at_the_start": {"Ru": 2}, "rise_in_the_cell's_pressure_on_insertion_GPa": 4.15, "estimated_change_at_a_relaxed_volume_eV": {"solution_energy": -0.3, "barrier": -0.16}, "at_the_top": {"neighbours": {"Ru": {"count": 8, "shortest_Å": 2.62, "mean_Å": 2.82}, "Ta": {"count": 5, "shortest_Å": 2.95, "mean_Å": 3.34}}, "charge_e": 0.17, "volume_Å³": 19.6, "moment_μB": 0.0, "atoms_near": "Ru -0.99 1.55 -1.87; Ru 2.01 0.87 1.49; Ru -2.18 -0.70 1.34; Ru 1.02 -1.84 1.70; Ru -1.92 -1.42 -1.34; Ru 1.49 0.34 -2.39; Ta 0.60 2.89 -0.01; Ta 1.76 -2.20 -1.24; Ru -0.10 0.15 3.11; Ru -1.09 -3.00 0.60; Ta 3.25 1.09 -0.74; Ta -0.12 -1.34 -3.28"}, "moving_most_across_the_top": "Ta, 3.1 Å from the guest", "at_the_end": {"neighbours": {"Ru": {"count": 8, "shortest_Å": 2.66, "mean_Å": 2.81}, "Ta": {"count": 4, "shortest_Å": 3.07, "mean_Å": 3.21}}, "charge_e": 0.23, "volume_Å³": 19.2, "moment_μB": 0.0}, "jump_Å": 2.62, "neighbours_left_behind": 7, "other_atoms_that_moved_over_1_Å": ["Ru 2.4", "Ta 2.4", "Ru 1.0"], "band": [[0.0, 0.0], [0.0, 0.14], [0.0, 0.03], [0.1, 0.16], [0.4, 1.03], [1.3, 2.16], [1.8, 2.57], [2.1, 2.79], [2.2, 2.65], [2.5, 2.61], [2.6, 2.38]], "other_bands'_tops_eV": ["3.56 (unfinished)", "4.17 (unfinished)"], "moved_with_spin": false, "rise_in_the_cell's_pressure_from_start_to_top_GPa": 1.02}}, {"cell": 3, "solution_energy_eV": {"PBEsol": 1.23, "RPBE": 1.52}, "barrier_eV": {"PBEsol": 1.47, "RPBE": 1.3}, "top_over_the_element_eV": {"PBEsol": 2.7, "RPBE": 2.82}, "end_over_start_eV": {"PBEsol": 0.67, "RPBE": 0.6}, "log10_of_the_hop's_rate_per_s": {"100 °C": {"r²SCAN": -5.4, "PBEsol": -7.0, "RPBE": -4.6, "spread": 2.4}, "400 °C": {"r²SCAN": 3.0, "PBEsol": 2.1, "RPBE": 3.4, "spread": 1.3}}, "in_r²SCAN": {"start's_distance_from_the_void_Å": 3.4, "at_the_start": {"neighbours": {"Ru": {"count": 8, "shortest_Å": 2.61, "mean_Å": 2.82}, "Ta": {"count": 5, "shortest_Å": 2.99, "mean_Å": 3.3}}, "charge_e": 0.2, "volume_Å³": 19.3, "moment_μB": 0.0, "atoms_near": "Ru -1.20 0.07 2.32; Ru 1.67 1.98 -0.81; Ru -1.96 -1.37 -1.39; Ru 2.21 -0.37 -1.62; Ru 2.20 -1.61 0.66; Ru -1.08 2.11 -1.50; Ta 0.38 -2.28 -1.89; Ru 0.88 1.77 2.26; Ru -0.11 -2.23 2.08; Ta -2.96 0.95 0.55; Ta -0.81 3.15 0.77; Ta -0.85 0.35 -3.28; Ru 1.75 -0.51 3.03"}, "host_atoms_displaced_over_1_Å_at_the_start": {"Ru": 9, "Ta": 3}, "rise_in_the_cell's_pressure_on_insertion_GPa": 4.22, "estimated_change_at_a_relaxed_volume_eV": {"solution_energy": -0.32, "barrier": -0.02}, "at_the_top": {"neighbours": {"Ru": {"count": 8, "shortest_Å": 2.52, "mean_Å": 2.72}, "Ta": {"count": 1, "shortest_Å": 2.97, "mean_Å": 2.97}}, "charge_e": 0.25, "volume_Å³": 18.4, "moment_μB": 0.0, "atoms_near": "Ru -2.28 0.65 -0.83; Ru 1.74 1.34 -1.33; Ru 1.97 0.58 1.60; Ru -1.60 -1.99 0.74; Ru 0.99 -2.16 1.41; Ru -0.89 2.04 1.74; Ru -0.38 -0.28 2.84; Ta 0.48 -1.24 -2.65; Ru 2.35 -1.59 -0.92; Ru 0.04 -3.27 -0.91; Ru 1.17 3.29 0.27"}, "moving_most_across_the_top": "Ta, 3.0 Å from the guest", "at_the_end": {"neighbours": {"Ru": {"count": 9, "shortest_Å": 2.65, "mean_Å": 2.87}, "Ta": {"count": 3, "shortest_Å": 3.03, "mean_Å": 3.15}}, "charge_e": 0.17, "volume_Å³": 19.8, "moment_μB": 0.0}, "jump_Å": 2.89, "neighbours_left_behind": 8, "other_atoms_that_moved_over_1_Å": ["Ta 3.0", "Ru 2.9", "Ru 1.3", "Ta 1.3"], "band": [[0.0, 0.0], [0.1, 0.19], [0.3, 0.41], [0.7, 0.71], [1.4, 1.26], [1.9], [2.2, 1.17], [2.4, 1.04], [2.5, 1.0], [2.7, 0.82], [2.9, 0.6]], "other_bands'_tops_eV": ["4.05 (unfinished)"], "moved_with_spin": false, "rise_in_the_cell's_pressure_from_start_to_top_GPa": 0.15}}, {"cell": 3, "took_the_site_of_a_host_atom": "Ru", "solution_energy_eV": {"r²SCAN": 0.78, "PBEsol": 0.61, "RPBE": 0.84}, "barrier_eV": {"r²SCAN": 1.79, "PBEsol": 1.9, "RPBE": 1.72}, "top_over_the_element_eV": {"r²SCAN": 2.57, "PBEsol": 2.51, "RPBE": 2.56}, "end_over_start_eV": {"r²SCAN": 1.24, "PBEsol": 1.32, "RPBE": 1.18}, "log10_of_the_hop's_rate_per_s": {"100 °C": {"r²SCAN": -11.3, "PBEsol": -12.8, "RPBE": -10.4, "spread": 2.4}, "400 °C": {"r²SCAN": -0.3, "PBEsol": -1.1, "RPBE": 0.2, "spread": 1.3}}, "host_settled_by_eV": {"r²SCAN": 0.06}, "in_r²SCAN": {"start's_distance_from_the_void_Å": 2.6, "at_the_start": {"neighbours": {"Ru": {"count": 8, "shortest_Å": 2.69, "mean_Å": 2.9}, "Ta": {"count": 5, "shortest_Å": 2.94, "mean_Å": 3.12}}, "charge_e": 0.15, "volume_Å³": 19.2, "moment_μB": 0.0}, "host_atoms_displaced_over_1_Å_at_the_start": {"Ru": 6}, "rise_in_the_cell's_pressure_on_insertion_GPa": 3.79, "estimated_change_at_a_relaxed_volume_eV": {"solution_energy": -0.25, "barrier": -0.15}, "at_the_top": {"neighbours": {"Ru": {"count": 7, "shortest_Å": 2.63, "mean_Å": 2.88}, "Ta": {"count": 5, "shortest_Å": 2.87, "mean_Å": 3.17}}, "charge_e": -0.01, "volume_Å³": 20.6, "moment_μB": 0.0, "atoms_near": "Ru -2.06 1.61 -0.31; Ru 1.30 -1.88 1.38; Ru 0.29 1.21 -2.43; Ru -1.58 -0.21 2.35; Ru 2.79 0.49 -0.40; Ta -0.54 -2.76 -0.61; Ta 1.82 0.88 2.04; Ta -2.00 -0.16 -2.30; Ru -2.72 -1.45 -0.05; Ru 0.30 -1.43 -3.03; Ta 2.46 -1.98 -1.39"}, "moving_most_across_the_top": "Ru, 5.1 Å from the guest", "at_the_end": {"neighbours": {"Ru": {"count": 6, "shortest_Å": 2.64, "mean_Å": 2.87}, "Ta": {"count": 6, "shortest_Å": 3.05, "mean_Å": 3.29}}, "charge_e": 0.13, "volume_Å³": 21.0, "moment_μB": 0.0}, "jump_Å": 2.35, "neighbours_left_behind": 6, "other_atoms_that_moved_over_1_Å": ["Ru 2.0", "Ru 1.9", "Ru 1.7", "Ta 1.5", "Ru 1.4", "Ru 1.2"], "band": [[0.0, 0.0], [0.2, 0.1], [0.4, 0.08], [0.4, 0.27], [0.4, 0.09], [0.6, 0.24], [1.1, 1.43], [1.8, 1.56], [1.9, 1.88], [2.0, 1.49], [2.4, 1.41]], "band's_warnings": ["neb_end_point"], "other_bands'_tops_eV": ["1.89", "2.09", "4.16 (unfinished)", "2.95 (unfinished)"], "moved_with_spin": false, "rise_in_the_cell's_pressure_from_start_to_top_GPa": 0.99}}], "run_times": ["a search for paths on the learned potential PET-MAD-S 1.6 (101 atoms): 4,229 s on 16 vCPUs (Intel Xeon).", "r²SCAN relaxations and elastic bands in our DFT code, for a guest in a void, 13 runs (101 atoms): 41 to 165 s each on one H100.", "searches for saddles and their ends with a learned potential, and not DFT, 6 runs (101 atoms): 11 to 68 s each on one shared H100.", "searches for lower electronic states, and single points in r²SCAN, PBEsol and RPBE, in our DFT code, 8 runs (100 to 101 atoms): 60 to 194 s each on one H100.", "r²SCAN relaxation of an element's crystal in our DFT code (2 atoms): 18 s on 8 vCPUs (AMD EPYC).", "PBEsol relaxation of an element's crystal in our DFT code (2 atoms): 12 s on 8 vCPUs (AMD EPYC).", "RPBE relaxation of an element's crystal in our DFT code (2 atoms): 13 s on 8 vCPUs (AMD EPYC).", "searches for lower electronic states, and single points in r²SCAN, PBEsol and RPBE, in our DFT code, 2 runs (100 atoms): 44 to 48 s each on one H200."]}